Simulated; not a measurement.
{"formula": "HgCd7Te8", "space_group": "F-43m", "property": "point defect", "of": {"defect": "interstitial H"}, "method": {"name": "DD-RSH-CAM supercell at one k-point, with the atoms relaxed from where r²SCAN+rVV10 left them after a search in PBEsol, and corrected for its size, with r²SCAN+rVV10's changes of energy in a larger supercell of 128 atoms", "program": "VASP 6.6.1, with our DFT code for the band gap and the permittivities, and pydefect 0.10.1 for the correction", "known_error": "Hydrogen's levels were 0.13 eV from measured ones on average in eight semiconductors; those tests had no larger supercell and no relaxation in the hybrid."}, "notes": ["Charges from +1 to −1 were calculated, in a supercell of 64 atoms whose images lie 13.0 Å apart. There, at one mean-value k-point, away from Γ, VASP relaxed 20 defect structures with PBEsol, and then, with r²SCAN+rVV10, the best at each charge that the defect held. A relaxation stops, often at its first step in the second functional, once it is predicted to gain under 4 meV more in the first or 8 meV in the second, and that gain is counted. One that runs out of steps may have up to 50 meV left. The size correction (after Kumagai and Oba) uses a static permittivity of 11.7.", "Only its likeliest places were calculated, so a lower one may have been missed. Only the nearest neighbours are listed, so longer bonds may be left out.", "The remaining notes are on the crystal's structure and ground state.", "Without spin–orbit coupling, a narrow gap in r²SCAN+rVV10 of a compound of Sb, Te, Hg or Tl can be too wide as well as too narrow.", "With spin–orbit coupling a gap in r²SCAN+rVV10 is usually too narrow, so it needn't be nearer the real one than the gap without."], "caution": "The crystal's structure or ground state is in some doubt; see the notes after the results.", "values": {"host_band_gap_eV": 1.64, "stable_charges": [1, -1], "transition_levels": [{"charges": "+1/-1", "above_valence_band_eV": 1.37, "below_conduction_band_eV": 0.27}]}, "structure": {"cell": {"a": 13.037}, "sites": [["Hg", "4a", 0, 0, 0], ["Cd", "4b", 0.5, 0.5, 0.5], ["Cd", "24g", 0.0003, 0.25, 0.25], ["Te", "16e", 0.375, 0.375, 0.375], ["Te", "16e", 0.8747, 0.8747, 0.8747]], "relaxed_in": "r²SCAN+rVV10", "starting_structure": "an ordered model of a disordered alloy, made by putting other elements into a structure from the Materials Project or the Crystallography Open Database and relaxing it with the learned potential PET-OMat"}, "ground_state": {"method": "r²SCAN+rVV10", "program": "our DFT code", "energy_above_hull_meV_per_atom": 2, "magnetic_order": "none"}, "notes_on_the_results": {"notes": ["VASP then relaxed the perfect cell and three of the defect's structures in DD-RSH-CAM, on the same lattice but without dispersion forces. The perfect cell's atoms moved by up to 0.02 Å, which gained 0.01 eV, and the defect's structures were given the same moves beforehand. The valence-band top is the perfect cell's highest level, moved by r²SCAN's step from its k-point to the true top, and the gap of 1.6 eV is DD-RSH-CAM's by our DFT code. These values leave out spin–orbit coupling, which narrows the ground state's gap by 0.25 eV. DD-RSH-CAM's share of exact exchange falls from 100% at short range to 12% at long range, which is the inverse of the crystal's electronic permittivity, and is half way between at 0.4 Å.", "With r²SCAN+rVV10, VASP also relaxed the states that are stable or nearly so in a larger supercell, of 128 atoms whose images lie 18.4 Å apart, and corrected them likewise. That changed their energies by +0.07 eV at +1, +0.03 eV at 0 and +0.03 eV at −1. DD-RSH-CAM wasn't run in that cell, and its energies at those charges are given the same changes.", "As the Fermi level rises through the gap, the defect's charge goes from +1 to −1. (+1/−1) lies 1.37 eV above the valence-band top and 0.27 eV below the conduction-band bottom. It takes more than one electron at once (negative U), and there the charge 0 lies 0.25 eV higher.", "Counting from the valence-band top, the study from r²SCAN+rVV10's energies, in HSE06's gap of 1.3 eV, has (+1/−1) at 1.09 eV. That puts (+1/−1) 0.19 eV below HSE06's conduction-band bottom.", "At a charge of +1, it has 1 Te at 1.66 Å. At a charge of −1, it has 2 Cd at 1.95 to 1.99 Å, and 2 Cd atoms have moved 0.7 Å towards it.", "The defect's own relaxation in DD-RSH-CAM gained 0.03 eV at +1, 0.03 eV at 0 and 0.03 eV at −1.", "From H₂ gas at 1000 K and 1 bar, whatever else that would form, H⁺ costs 1.02 eV with the Fermi level at the valence-band top.", "The following capture's numbers are only for information, and aren't settled, since one of its two states isn't counted as stable. At a charge of −1 the defect can capture a hole from the valence-band top, which frees 1.13 eV. The atoms then rearrange, by 16.7 amu^½ Å in mass-weighted distance, and give 0.88 eV to phonons, so the emission peaks at 0.25 eV. Of that relaxation, 0.05 eV is the correction for the cell's size, mostly for the ions' polarisation beyond it. The motion and its forces are only those within the cell. An atom moves by 1.5 Å or more, so that distance is too long if a like site lies nearer. By the forces that set off that motion, the phonons' mean energy is 12 meV, and so the Huang–Rhys factor is 73. That makes the band 0.24 eV wide at half its height in the cold, and 0.51 eV at 300 K. The two states' parabolas cross 0.02 eV up, which is the classical barrier to capture without light. Any error in DD-RSH-CAM's gap passes into these energies. This capture is at the level (0/−1), 1.13 eV above the valence-band top and 0.51 eV below the conduction-band bottom. That isn't among the levels above, since the state at a charge of 0 misses being stable by 0.25 eV where it comes nearest. In that state, with one unpaired electron and 45% of the atoms' spin on one Hg and one H, it has 1 Te at 1.73 Å.", "The remaining notes are on the crystal's structure and ground state.", "The ground state's band edges weren't searched for again with spin–orbit coupling, so its gap with that may be too wide."]}, "run_times": {"this_property": ["Our DFT code, r²SCAN DFPT permittivity and Born charges with their ground state (16 atoms, 4×4×4 k-mesh, further k-points of its own for the field's response): 86 s on 16 vCPUs (AMD EPYC).", "Our DFT code, RPA@r²SCAN dielectric matrix at one q-point with its ground state (16 atoms, 1 k-point, 2,311 empty bands, 100 eV screening cutoff): 75 s on 16 vCPUs (AMD EPYC).", "Our DFT code, DD-RSH-CAM single point (16 atoms, 3×3×3 k-mesh): 1.8 min on 16 vCPUs (AMD EPYC).", "Our DFT code, DD-RSH-CAM's screened stand-in single point with band energies (16 atoms, 3×3×3 k-mesh, bands at 1 k-point): 2.5 min on 16 vCPUs (AMD EPYC).", "Our DFT code, r²SCAN single point, 2 runs (16 atoms): 5 s (16 k-points) and 16 s (4×4×4 k-mesh) on 4 vCPUs (AMD EPYC).", "Our DFT code, r²SCAN single point with band energies (16 atoms, 4×4×4 k-mesh, bands at 20 k-points): 15 s on 16 vCPUs (AMD EPYC).", "Our DFT code, r²SCAN single point with band energies, 2 runs (16 atoms, 4×4×4 k-mesh): 23 s (bands at 2 k-points) and 26 s (bands at 4 k-points) on 4 vCPUs (AMD EPYC).", "Our DFT code, HSE06 single point with band energies (16 atoms, 3×3×3 k-mesh, bands at 1 k-point): 93 s on 16 vCPUs (AMD EPYC).", "Our DFT code, r²SCAN DFPT Γ-point phonons, permittivity and Born charges with their ground state (16 atoms, 4×4×4 k-mesh, further k-points of its own for the field's response): 3.0 min on 16 vCPUs (AMD EPYC).", "pydefect, finite-size charge corrections, 24 runs: 2 to 4 s each on 4 vCPUs, summing to 59 s.", "Its runs, timed or not, include those on the perfect crystal, and the semilocal search for the defect's structures."]}}